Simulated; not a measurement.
{"formula": "GeTeSe", "space_group": "P1", "property": "refractive index and optical absorption", "method": {"name": "r²SCAN+rVV10 by independent particles, moved to HSE06's gap, without excitons, local fields, phonons or spin–orbit coupling", "program": "dft", "known_error": "In our tests on 54 crystals with direct gaps over 1.2 eV, it missed the refractive index measured below the gap by 3% on average, while Abbe numbers were about a quarter too high, and absorption near the edge was often only half the measured."}, "notes": ["Local fields would lower the index and the absorption most for light polarised perpendicular to its layers. In our tests on four layered semiconductors, that index less the one within the layers was 0.2 to 0.6 too high, so a large birefringence may be half the real one, and a small one many times too small or of the wrong sign. If p, d or f levels of Te form a band edge, spin–orbit coupling mixes them, which can brighten a weak or forbidden transition, though not one that parity forbids, and can shrink the spread between polarisations.", "Coordinates of k are in the reciprocal axes of the conventional cell.", "The remaining notes are on the crystal's structure and ground state.", "The ground state's two gaps alone don't show whether spin–orbit coupling has inverted the bands."], "caution": "Some of these results are doubtful; see the notes after them.", "structure": {"cell": {"a": 3.859, "b": 6.475, "c": 7.579, "alpha": 78.45, "beta": 77.23, "gamma": 89.78}, "sites": [["Ge", "1a", 0, 0, 0], ["Ge", "1a", 0.1815, 0.5385, 0.7189], ["Te", "1a", 0.0991, 0.9441, 0.6614], ["Te", "1a", 0.4134, 0.8053, 0.1977], ["Se", "1a", 0.0352, 0.3591, 0.0304], ["Se", "1a", 0.7622, 0.4308, 0.5564]], "relaxed_in": "r²SCAN+rVV10", "starting_structure": "a calculated one from the Alexandria database"}, "values": {"refractive_index_at_long_wavelengths": 3.48, "electronic_permittivity": 12.1, "refractive_index_at_589_nm": 3.71, "refractive_index_at_589_nm_by_polarisation": {"at 16° from a": 2.9, "at 28° from c": 3.89, "at 22° from b": 4.22}, "birefringence_at_long_wavelengths": 0.472, "birefringence_at_589_nm": 1.317, "abbe_number": null, "onset_of_direct_absorption_at_1_per_μm_eV": 0.78, "onset_above_band_gap_eV": 0.08, "onset_of_direct_absorption_at_10_per_μm_eV": 1.02, "direct_absorption_at_589_nm_per_μm": 21, "efficiency_of_an_ideal_solar_cell_0.5_μm_thick_by_direct_absorption_percent": 21.9}, "ground_state": {"method": "r²SCAN+rVV10", "program": "dft", "energy_above_hull_meV_per_atom": 65, "magnetic_order": "none"}, "notes_on_the_results": {"notes": ["Every transition is moved up by 0.37 eV, which makes the least direct gap 0.75 eV, as in HSE06. The band gap in HSE06 is 0.71 eV, and without phonons nothing is absorbed between the two.", "The transition across r²SCAN+rVV10's least direct gap, at the zone-boundary point k = (0, 0.5, 0), is weak: its Kane energy 2|p|²/m is 0.12 eV, as a mean over polarisations. The first transition at that point whose mean Kane energy is 1 eV or more lies 1.79 eV higher.", "Some polarisation reaches 1 per μm at 0.75 eV, and at 1.00 eV all of them do, a spread of 0.25 eV. The first polarisation lies at 21° from b and the last at 25° from c, 82° apart.", "Up to 8 eV, the mean ε₂, smoothed by 0.1 eV, has peaks of 7.6 at 1.1 eV, 10 at 2.5 eV and 13 at 4.6 eV.", "Light of 589 nm lies above the direct gap, so the index there is the real part of a complex one, which we haven't tested and which can change fast with the wavelength. The mean index doesn't rise from 656 nm to 486, where it is 3.54 and 3.24, so it has no Abbe number.", "Sunlight (AM1.5G) offers 60.4 mA/cm² above the band gap of 0.71 eV, of which a film 500 nm thick on a mirror, with no reflection at its front, absorbs 55.6. With only the radiative loss of a perfect absorber with that gap, a film's efficiency would be 21.9%.", "Spin–orbit coupling, which is left out, narrows the least direct gap by 0.11 eV, and may move the onsets by as much.", "The onsets share the error of HSE06's gap. In our tests on 27 semiconductors to which it gave under 1 eV, HSE06 missed the measured gap by 0.2 eV on average.", "The remaining notes are on the crystal's structure and ground state.", "In r²SCAN+rVV10, a gap as narrow as this crystal's is often half the real one, or less."]}, "run_times": {"this_property": ["HSE06 single point with band energies (6 atoms, 84 k-points, bands at 8 k-points): 30 s on 16 vCPUs (AMD EPYC).", "r²SCAN+rVV10 single point with independent-particle optics (6 atoms, 192 k-points, 96-point k-mesh for the optics, 79 bands, k·p interpolation between the k-points): 69 s on 4 vCPUs (AMD EPYC).", "r²SCAN+rVV10 single point with independent-particle optics (6 atoms, 192 k-points, 1 k-point for the optics, 9 empty bands): 58 s on 4 vCPUs (AMD EPYC).", "Together these used 16 vCPU-minutes."]}}